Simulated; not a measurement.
{"formula": "CuW2Cl10", "space_group": "P-1", "property": "orbital make-up of the electronic states", "method": {"name": "r²SCAN+U+rVV10 (U = 3 eV on W), with Löwdin's projections of the states", "program": "our DFT code", "known_error": "In our tests on eleven compounds of Cr to Ni, VASP's U, which acts on other orbitals than our DFT code's, gave the d states 1 to 9 points more of the valence edge, in one made the lowest empty state another band's, and moved the d states' centre up by up to 0.4 eV and the anion's p down by up to 0.6 in the five where those were compared, while another choice of orbitals often changes a share by 10 to 60% of itself."}, "notes": ["Our DFT code projects the states on free atoms' orbitals, made orthogonal by Löwdin's method, and our own script averages over energy, so counts and shares are approximate.", "A shell's centre is the mean energy of the middle 80% of its filled states, over all its element's atoms, and its marks are the means around their 10% and 90% points. Its count includes its share of the bonds, so a formally empty shell has one too.", "Energies are from the valence-band top, and states are counted down to −12 eV, or −17 for W 5d and Cl 3p. A shell may have gaps between its marks, so its centre is a mean and needn't be a level. Weight in a distant band can pull a mark far out, and the centre too.", "The U lowers the filled states of the shell that it acts on and raises the empty ones, so these figures depend on its size.", "The shares of the highest filled and the lowest empty state are means over any states that are degenerate with them. Those within 0.3 eV can differ, since a flatter band nearby can outweigh that state.", "The rest of the states lies in shells that aren't named, such as most elements' outer s, or in no orbital, as between the atoms. Most metals' empty p shells aren't projected on, so their neighbours' counts and shares take in part of that weight.", "These states are calculated without spin–orbit coupling, which would split W 5d.", "The remaining notes are on the crystal's structure and ground state.", "r²SCAN binds monovalent Cu in halides too weakly against divalent Cu and the metal, by 0.3 to 0.5 eV for each Cu atom in our tests against measurement. So it makes the real CuCl, CuBr and CuI unstable, and halides with less Cu too stable.", "The magnetic orders were compared without spin–orbit coupling, which is strong on W, and can change which is lowest.", "r²SCAN+U+rVV10 can choose the wrong magnetic order, or give one to a crystal that really has none.", "With a U, an order of the d orbitals can distort a crystal far more than it really does."], "caution": "The crystal's structure or ground state is in some doubt; see the notes after the results.", "structure": {"cell": {"a": 6.071, "b": 9.35, "c": 11.886, "alpha": 88.67, "beta": 77.36, "gamma": 73.39}, "sites": [["Cu", "2i", 0.0663, 0.3989, 0.2564], ["W", "2i", 0.2574, 0.0111, 0.256], ["W", "2i", 0.47, 0.6074, 0.2455], ["Cl", "2i", 0.0568, 0.2049, 0.1449], ["Cl", "2i", 0.097, 0.5928, 0.3658], ["Cl", "2i", 0.1009, 0.0051, 0.6355], ["Cl", "2i", 0.1824, 0.3964, 0.88], ["Cl", "2i", 0.2472, 0.7982, 0.1333], ["Cl", "2i", 0.2812, 0.1925, 0.3803], ["Cl", "2i", 0.3139, 0.5722, 0.639], ["Cl", "2i", 0.3855, 0.0011, 0.8684], ["Cl", "2i", 0.4212, 0.4117, 0.1351], ["Cl", "2i", 0.4594, 0.8046, 0.3716]], "relaxed_in": "r²SCAN+U+rVV10 (U = 3 eV on W)", "starting_structure": "a guess, made by putting other elements into another crystal's structure, and relaxing or resizing it with learned potentials"}, "values": {"filled_shells": {"Cu 3d": {"electrons_per_atom": 9.4, "centre_eV": -2.71, "lower_mark_eV": -4.7, "upper_mark_eV": -1.3}, "W 5d": {"electrons_per_atom": 4.2, "centre_eV": null, "lower_mark_eV": null, "upper_mark_eV": -0.9}, "Cl 3p": {"electrons_per_atom": 5.4, "centre_eV": -3.32, "lower_mark_eV": -5.4, "upper_mark_eV": -1.4}}, "shares_within_0.3_eV_of_the_valence_band_top_percent": {"Cl 3p": 60, "W 5d": 37, "Cu 3d": 2, "the rest": 1}, "shares_within_0.3_eV_of_the_conduction_band_bottom_percent": {"Cu 3d": 49, "Cl 3p": 44, "W 5d": 5, "the rest": 2}, "shares_of_the_highest_filled_state_percent": {"Cl 3p": 62, "W 5d": 36, "Cu 3d": 1, "the rest": 1}, "shares_of_the_lowest_empty_state_percent": {"Cu 3d": 48, "Cl 3p": 43, "W 5d": 6, "the rest": 2}}, "ground_state": {"method": "r²SCAN+U+rVV10", "program": "our DFT code", "energy_above_hull_meV_per_atom": 15, "magnetic_order": "antiferromagnetic"}, "notes_on_the_results": {"notes": ["Part of W 5d lies far down, among the s bands, which pull its lower mark down to −9.4 eV, and can pull its centre too, which comes out at −4.05 eV, so neither is given as a value.", "The remaining notes are on the crystal's structure and ground state.", "The crystal's relaxation began in space group C2/c with 26 atoms in the primitive cell, and didn't keep that symmetry.", "Against the structure on which the magnetic orders were first compared, the lowest one's relaxation strains the crystal by up to 3.6% and shifts atoms by up to 0.25 Å.", "The electrons with a U may settle in several states, and this is the lowest that a search found in this cell.", "A U works against bonds between atoms of Mo or W, and favours moments in their place. In this crystal, atoms of Mo or W have moments, and their polyhedra share edges or faces. Not all such neighbours really bond. But if these do, their moments, their couplings and the gap may be false, and a form with shorter bonds may be more stable.", "The ground state's band edges weren't searched for again with spin–orbit coupling, so its gap with that may be too wide.", "The gap in r²SCAN+U+rVV10 may be too narrow, but a U on Mo or W can also open a gap in a crystal that is really a metal."]}, "run_times": {"this_property": ["Our DFT code, r²SCAN+U+rVV10 single point with density of states (52 atoms, 36 k-points, 175-point k-mesh for the density of states, spin-polarised): 27 min on 16 vCPUs (Intel Xeon)."]}}